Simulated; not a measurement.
{"formula": "KWO2F3", "space_group": "Imma", "property": "electric field gradients and quadrupole couplings", "method": {"name": "r²SCAN", "program": "dft", "known_error": "In our tests on 74 crystals, 83 quadrupole couplings of various elements lay typically 10% from the measured ones, and within 25% four times in five, though small ones can be far off."}, "notes": ["The gradients are for atoms at rest. Vzz is the tensor's principal value of largest size. A coupling is the size of eQVzz/h, for the isotope's tabulated quadrupole moment Q (Stone, IAEA, INDC(NDS)-0833, 2021). A site's number counts its element's sites in the structure's order.", "Spin–orbit coupling is left out, which can move the gradients at and beside W. In our tests it moved some heavy elements' by next to nothing, and Bi's in Bi₂Se₃ by over half.", "We haven't compared a gradient at W with measurement, so the known error doesn't cover it.", "The remaining notes are on the crystal's structure and ground state.", "In a wide-gap oxide of Ti, V, Nb, Ta, Mo or W, the gap in r²SCAN is typically 0 to 15% below the measured edge of absorption, by our tests.", "With spin–orbit coupling a gap in r²SCAN is usually too narrow, so it needn't be nearer the real one than the gap without."], "values": {"sites": {"K": {"Vzz_1e21_V_per_m2": 2.29, "asymmetry": 0.8, "Vzz_axis": "along b", "isotope": "39K", "quadrupole_coupling_size_MHz": 3.34, "highest_NQR_line_MHz": 1.84}, "W": {"Vzz_1e21_V_per_m2": -16.6, "asymmetry": 0.03}, "O": {"Vzz_1e21_V_per_m2": 5.54, "asymmetry": 0.08, "isotope": "17O", "quadrupole_coupling_size_MHz": 3.43, "highest_NQR_line_MHz": 1.03}, "F1": {"Vzz_1e21_V_per_m2": 10.7, "asymmetry": 0.03}, "F2": {"Vzz_1e21_V_per_m2": 9.02, "asymmetry": 0.05}}}, "structure": {"cell": {"a": 5.522, "b": 6.3, "c": 13.047}, "sites": [["K", "4e", 0, 0.25, 0.6316], ["W", "4e", 0, 0.25, 0.1244], ["O", "8i", 0.2412, 0.25, 0.0416], ["F", "4c", 0.25, 0.25, 0.25], ["F", "8h", 0, 0.0426, 0.838]], "relaxed_in": "r²SCAN", "starting_structure": "a calculated one, made by putting other elements into a structure from the Materials Project or the Crystallography Open Database and relaxing it with the learned potential PET-OMat"}, "ground_state": {"method": "r²SCAN", "program": "dft", "energy_above_hull_meV_per_atom": 18, "magnetic_order": "none"}, "run_times": {"this_property": ["r²SCAN single point with electric field gradients (14 atoms, 160 k-points): 22 s on 4 vCPUs (Intel Xeon)."]}}